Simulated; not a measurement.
{"formula": "SrF2", "space_group": "Fm-3m", "property": "the gap and the moments in a hybrid functional", "method": {"name": "a hybrid functional, starting from the crystal as relaxed in r²SCAN", "program": "dft", "settings": {"hybrid": "PBE0"}, "run_in": "PBE0", "as_run": ["The DFT code calculated the crystal as relaxed in r²SCAN, with no atom moved, in PBE0, which has 25% exact exchange at every range, with the rest of exchange and correlation from PBE."], "in_general": "Bands and any moments are made self-consistent in the hybrid from the ground state's magnetic order, with atoms held and without spin–orbit coupling. The less a crystal screens, the more exact exchange it needs. In our tests against 125 nonmagnetic solids' measured gaps, HSE06 was mostly nearer where PBE0 gave under 5 eV, which averaged 0.5 too wide. PBE0 was nearer above. Beyond 6.5 eV both fell short. The DFT code gives the levels and the moments, and our own scripts find the band edges among them."}, "notes": ["The DFT code calculated the crystal as relaxed in r²SCAN, with no atom moved, in PBE0, which has 25% exact exchange at every range, with the rest of exchange and correlation from PBE."], "values": {"band_gap_by_PBE0_in_eV": 9.79}, "structure": {"cell": {"a": 5.791}, "sites": [["Sr", "4a", 0, 0, 0], ["F", "8c", 0.25, 0.25, 0.25]], "relaxed_in": "r²SCAN", "starting_structure": "a measured one from the Crystallography Open Database"}, "notes_on_the_results": {"notes": ["Band gap (PBE0): 9.79 eV, indirect, from X to Γ. The least direct gap is 9.89 eV, at Γ. r²SCAN's own gap is 7.60 eV, and its least direct gap is 7.70 eV."]}, "run_times": {"this_calculation": ["PBE0 single point with band energies (3 atoms, 5×5×5 k-mesh, bands at 4 k-points): 4 s on 16 vCPUs (AMD EPYC)."]}}